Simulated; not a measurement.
{"formula": "La2Pd3AgSn4", "space_group": "P-4m2", "property": "orbital make-up of the electronic states", "method": {"name": "r²SCAN, with Löwdin's projections of the states", "program": "our DFT code", "known_error": "In our tests on 61 crystals, our DFT code and VASP agreed within 0.05 eV on a centre and 1 point on a share nine times in ten, but another choice of orbitals often changes a share by 10 to 60% of itself, and typically moves a centre by 0.1 eV, or by 0.3 for an early metal's d and 0.7 for a metal's p."}, "notes": ["Our DFT code projects the states on free atoms' orbitals, made orthogonal by Löwdin's method, and our own script averages over energy, so counts and shares are approximate.", "A shell's centre is the mean energy of the middle 80% of its filled states, over all its element's atoms, and its marks are the means around their 10% and 90% points. Its count includes its share of the bonds, so a formally empty shell has one too.", "Energies are from the Fermi level, and states are counted down to −12 eV, or −17 for La 5d, Sn 5s and Sn 5p. A shell may have gaps between its marks, so its centre is a mean and needn't be a level. Weight in a distant band can pull a mark far out, and the centre too.", "Densities of states are of both spins, and are converged to about 5%, except beside narrow peaks and in dips. Those at the Fermi level are averaged over about 0.1 eV, so beside a steep edge they take in its tail.", "The rest of the states lies in shells that aren't named, such as most elements' outer s, or in no orbital, as between the atoms. Most metals' empty p shells aren't projected on, so their neighbours' counts and shares take in part of that weight.", "The d shell of La is wide enough to take in part of the neighbours' states, so its weight in the filled states and at the Fermi level can be too high.", "The f shell of La is empty in the free atom, so its count is mixed in from other states, and its weight in the filled states and at the Fermi level depends much on the projection.", "These states are calculated without spin–orbit coupling, which would split Sn 5p."], "values": {"filled_shells": {"La 5d": {"electrons_per_atom": 2.1, "centre_eV": -2.08, "lower_mark_eV": -6.6, "upper_mark_eV": -0.3}, "La 4f": {"electrons_per_atom": 0.1, "centre_eV": -1.56, "lower_mark_eV": -4.7, "upper_mark_eV": -0.2}, "Pd 4d": {"electrons_per_atom": 9.3, "centre_eV": -3.35, "lower_mark_eV": -4.7, "upper_mark_eV": -1.9}, "Ag 4d": {"electrons_per_atom": 9.7, "centre_eV": -5.24, "lower_mark_eV": -5.7, "upper_mark_eV": -4.1}, "Sn 5s": {"electrons_per_atom": 1.4, "centre_eV": -7.64, "lower_mark_eV": -9.4, "upper_mark_eV": -2.5}, "Sn 5p": {"electrons_per_atom": 2.8, "centre_eV": -2.78, "lower_mark_eV": -5.7, "upper_mark_eV": -0.5}}, "states_at_the_fermi_level_per_eV_per_atom": 0.44, "mean_states_per_eV_per_atom_in_ranges_from_the_fermi_level": {"−1.5 to 0 eV": 0.6, "−0.3 to 0 eV": 0.49, "0 to 0.3 eV": 0.41, "0 to 1.5 eV": 0.39}, "shares_at_the_fermi_level_percent": {"Sn 5p": 36, "La 5d": 31, "Pd 4d": 15, "Sn 5s": 5, "La 4f": 5, "Ag 4d": 2, "the rest": 6}, "states_at_the_fermi_level_per_eV_per_atom_of_its_element": {"La 5d": 0.69, "La 4f": 0.1, "Pd 4d": 0.23, "Ag 4d": 0.07, "Sn 5s": 0.055, "Sn 5p": 0.4}}, "structure": {"cell": {"a": 4.593, "c": 10.945}, "sites": [["La", "2g", 0, 0.5, 0.2465], ["Pd", "1a", 0, 0, 0], ["Pd", "2g", 0, 0.5, 0.6269], ["Ag", "1b", 0.5, 0.5, 0], ["Sn", "1c", 0.5, 0.5, 0.5], ["Sn", "1d", 0, 0, 0.5], ["Sn", "2g", 0, 0.5, 0.8661]], "relaxed_in": "r²SCAN", "starting_structure": "a calculated one from the Alexandria database"}, "ground_state": {"method": "r²SCAN", "program": "our DFT code", "energy_above_hull_meV_per_atom": 6, "magnetic_order": "none"}, "notes_on_the_results": {"notes": ["Within 1.5 eV of the Fermi level the density of states, per eV and atom and averaged over about 0.1 eV, is highest (0.71) at −1.10 eV. Within 1.5 eV of the Fermi level it is lowest (0.25) at +1.25 eV."]}, "run_times": {"this_property": ["Our DFT code, r²SCAN single point with density of states (10 atoms, 256 k-points, 1,176-point k-mesh for the density of states): 33 s on 16 vCPUs (AMD EPYC)."]}}